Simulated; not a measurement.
{"formula": "Fr3FeF6", "space_group": "Fm-3m", "property": "relaxed structure and formation energy", "method": {"name": "r²SCAN+U (U = 2.5 eV on Fe)", "program": "dft", "known_error": "On oxides and halides with a U in our tests, it missed measured formation enthalpies by 0.03 eV per atom and volumes by 1% on average."}, "notes": ["DFT took every step of the relaxation. No distortion of lower symmetry was looked for, except any that an order of spins or orbitals brings, so the crystal may be unstable against one.", "The values with spin–orbit coupling rest on a further run, with no atom moved and the spins started along c. All the others leave it out.", "The hull is built from a list of measured and predicted phases of these elements, in the same method. Most of those were relaxed by a learned potential and then loosely by DFT, which in a few left the potential's cell as it was.", "The energies of the metals with a U, and of O₂, F₂ and Cl₂, each have a shift that is fitted to measured formation enthalpies.", "In our tests on fluorides of Cr and Co, the method favoured the metal's higher valence by about 0.2 eV per metal atom, which bears on the energy above the hull.", "A label such as Fr1 counts that element's sites, in the structure's order.", "The formation energy is relative to bcc Fr (a calculated form, as the solid has never been made), Fe's fitted energy and F₂'s fitted energy.", "Nearly all the compounds of Fr from which the hull is built are copies of like elements' compounds, so a missing competing phase is likelier than usual.", "Francium has no stable isotope, so this crystal is radioactive.", "Its gap is called direct or indirect in the zone of the magnetic cell, which is twice as large as the crystal's primitive cell and folds its bands.", "In our tests on five chlorides and bromides, the gap in r²SCAN with a U was up to 1.5 eV too narrow. We have tested no fluoride, whose gap may be several eV too narrow.", "r²SCAN+U can choose the wrong magnetic order, or give one to a crystal that really has none."], "values": {"formation_energy_eV_per_atom": -2.863, "energy_above_hull_meV_per_atom": 0, "band_gap_eV": 3.99, "gap_is_direct": true, "least_direct_gap_eV": 3.99, "density_g_per_cm3": 6.22, "volume_Å3_per_atom": 22.39, "magnetic_order": "antiferromagnetic", "kind_of_order_is_decided_in_this_method": true, "net_moment_μB_per_formula_unit": 0.0, "formation_energy_with_spin_orbit_eV_per_atom": -2.864, "band_gap_with_spin_orbit_eV": 3.89, "dimensions_of_bonding": 3, "is_polar": false, "nearest_neighbours_Å": {"Fe–F": 1.95, "Fr–F": 2.87}, "neighbours": {"Fr1": "6 F at 2.87 Å [FrF₆ octahedron]", "Fr2": "12 F at 3.44 Å [distorted FrF₁₂ cuboctahedron]", "Fe": "6 F at 1.95 Å [FeF₆ octahedron]", "F": "1 Fe at 1.95 Å and 5 Fr (1 at 2.87 and 4 at 3.44 Å)"}, "lowest_mixture_of_other_formulas": [{"formula": "Fr2FeF5", "space_group": "Pnma", "share_of_atoms": 0.8, "formation_energy_eV_per_atom": -2.865, "structure_is_by_analogy": true}, {"formula": "FrF", "space_group": "Fm-3m", "share_of_atoms": 0.2, "formation_energy_eV_per_atom": -2.771, "structure_is_by_analogy": true}], "energy_above_that_mixture_meV_per_atom": -17}, "structure": {"cell": {"a": 9.639}, "sites": [["Fr", "4a", 0, 0, 0], ["Fr", "8c", 0.25, 0.25, 0.25], ["Fe", "4b", 0.5, 0.5, 0.5], ["F", "24e", 0.298, 0, 0]], "relaxed_in": "r²SCAN+U (U = 2.5 eV on Fe)", "before_relaxation": {"source": "a guess, made by putting other elements into another crystal's structure, with its cell estimated from like compounds, by learned potentials and a fit to DFT's volumes", "space_group": "Fm-3m", "cell": {"a": 9.665}, "sites": [["Fr", "4a", 0, 0, 0], ["Fr", "8c", 0.25, 0.25, 0.25], ["Fe", "4b", 0.5, 0.5, 0.5], ["F", "24e", 0.2947, 0, 0]]}}, "notes_on_the_results": {"notes": ["Another structure of this formula, one built by analogy with a form of Na₃FeF₆, in space group P2_1/c, lies 3 meV per atom below the crystal, which counts as a tie, and has nearly the same volume.", "The relaxed crystal is itself among the listed phases, one built by analogy with a form of Cs₃FeF₆.", "Occupations of the d shells' natural orbitals, out of 1 for each spin, with U = 2.5 eV on Fe: Fe, majority 0.99 × 5 and minority 0.21 × 2, 0.08 × 3."]}, "run_times": {"relaxation_and_ground_state": ["r²SCAN+U single point, 8 runs: from 6 s (10 atoms, 3×3×3 k-mesh, light settings) to 35 s (20 atoms, 16 k-points, spin-polarised, light settings) on 4 vCPUs, summing to 2.4 min.", "r²SCAN+U single point (20 atoms, 108 k-points, spin-polarised): 16 s on 16 vCPUs (AMD EPYC).", "r²SCAN+U relaxation (10 atoms, 4×4×4 k-mesh, spin-polarised, 5 steps): 35 s on 4 vCPUs (AMD EPYC).", "r²SCAN+U single point with band energies, 3 runs (20 atoms, spin-polarised): from 11 s (16 k-points, bands at 10 k-points) to 50 s (108 k-points, bands at 27 k-points) on 16 vCPUs, summing to 92 s.", "r²SCAN+U+SOC single point with band energies (20 atoms, 16 k-points, bands at 10 k-points): 85 s on 16 vCPUs (AMD EPYC).", "Together these used 63 vCPU-minutes."]}}